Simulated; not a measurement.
{"formula": "Sr2Pd2Ag", "space_group": "C2/c", "property": "optical response and colour of a metal", "method": {"name": "r²SCAN", "program": "dft", "known_error": "In our tests on 21 metals, its reflectance near 633 nm missed the measured one by 4 percentage points in the median, but by 19 to 28 in copper, TiN and AuAl₂, and in an earlier test by 38 in VN."}, "notes": ["The spectrum is that of independent particles, without local fields or spin–orbit coupling. The free electrons' damping isn't calculated, but taken as 0.1 eV. The transitions between bands are smeared by 0.1 eV, and their lifetimes, which would smooth peaks and dips, are left out.", "A reflectance is a flat surface's at normal incidence, and the colour is that of its mirror reflection in daylight. They and ε are means over polarisations. The film is free-standing and has that mean ε, and the sunlight is AM1.5G. The sphere is far smaller than the wavelength, and a value for a range is a mean over photon energy.", "r²SCAN puts the filled d bands of Ag too high, so any transitions from them begin too low, in a true metal by some tenths of an eV.", "The lowest plasmon is taken as the first energy at which ε₁ rises through zero with an ε₂ under 2, or under 5 if that zero is sharp. The strongest peak of energy loss can lie far higher."], "caution": "The crystal's structure or ground state is in some doubt; see the notes after the results.", "structure": {"cell": {"a": 10.158, "b": 5.832, "c": 8.507, "beta": 104.6}, "sites": [["Sr", "8f", 0.1494, 0.1447, 0.1505], ["Pd", "8f", 0.1325, 0.3645, 0.5028], ["Ag", "4e", 0, 0.6516, 0.25]], "relaxed_in": "r²SCAN", "starting_structure": "a calculated one from the Open Quantum Materials Database"}, "values": {"unscreened_plasma_energy_of_free_electrons_eV": 3.48, "least_unscreened_plasma_energy_over_polarisations_eV": 3.0, "polarisation_of_plasmon_and_onset": "in the direction in which the crystal conducts best", "lowest_plasmon_eV": 6.66, "interband_onset_eV": null, "reflectance_percent": {"450 nm": 43, "550 nm": 47, "633 nm": 50, "650 nm": 51}, "permittivity_at_633_nm": {"ε1": -2.3, "ε2": 12}, "interband_ε2": {"0.5 eV": 40, "0.75 eV": 36, "1 eV": 22, "1.25 eV": 19, "1.5 eV": 15, "2 eV": 12, "3 eV": 7.7, "5 eV": 4.1}, "plasmonic_quality_−ε1/ε2_at_633_nm": 0.19, "colour_CIELAB": {"L*": 74, "a*": 3, "b*": 4, "C*": 5}, "sunlight_absorbed_by_an_opaque_piece_percent": 47, "daylight_through_a_10_nm_film_percent": 40, "width_of_hyperbolic_range_eV": 0.0, "absorption_of_a_small_sphere_in_water_um2_per_um3": {"400 to 700 nm": 26, "700 to 1350 nm": 8.1}, "mean_interband_ε2_from_800_to_2500_nm": 25}, "ground_state": {"method": "r²SCAN", "program": "dft", "energy_above_hull_meV_per_atom": 9, "magnetic_order": "none"}, "notes_on_the_results": {"notes": ["The free electrons' plasma energy is 3.48 eV (3.9 at 16° from a, 3.5 along b and 3.0 at 31° from c). The plasmon is given for light polarised in the direction in which the crystal conducts best. With the transitions between bands, the lowest plasmon lies at 6.66 eV, where that polarisation's ε₁ rises through zero and ε₂, with the free electrons' part, is 1.7.", "For light polarised in the direction in which the crystal conducts best, the ε₂ of the transitions between bands is already over 1 at 0.3 eV, the lowest energy that is looked at, so no onset is given. A clear window, in which it stays under 1 just above the plasmon, is looked for only where the plasmon lies under 5 eV.", "At 633 nm, depending on the polarisation, the reflectance runs from 47 to 55%, a contrast of 8 points.", "The absorption of a small sphere of it in water has no strong, clear peak between 0.5 and 5 eV, but rises to 109 μm² per μm³ by 5 eV. The sphere's plasmon needs ε₁ near −3.5 and a small ε₂.", "From 2.33 eV to 4.58 eV, ε₁ is negative for one polarisation and positive for another, and that is the widest of several such stretches. But to count as hyperbolic it has to be larger in size than ε₂ in both, and no such range is 0.05 eV wide. Within that stretch it comes nearest at 3.84 eV, where ε is −2.4 + 5.0i at 25° from c and 1.7 + 7.0i along b.", "The remaining notes are on the crystal's structure and ground state.", "The crystal lies 9 meV per atom above another structure of this formula, one built by analogy with a form of Ca₂Pd₂Ag, in space group Immm."]}, "run_times": {"this_property": ["r²SCAN single point with independent-particle optics (10 atoms, 240 k-points, 184 bands, k·p interpolation between the k-points): 3.9 min on 4 vCPUs (AMD EPYC)."]}}